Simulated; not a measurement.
{"formula": "RhIr2Pd", "space_group": "R-3m", "property": "plasma frequency and Fermi velocity", "method": {"name": "r²SCAN", "program": "The DFT code and BoltzTraP2 26.3.1", "known_error": "In our tests on 28 metals, its plasma frequencies missed the measured ones by 13% in the median and were mostly too high, most of all in the magnets Fe and FeSn, at 1.7 and 2.6 times the measured."}, "notes": ["BoltzTraP2 interpolated the bands from 2475 irreducible k-points. The sums over the Fermi surface are at 300 K, without spin–orbit coupling. The plasma frequency is Drude's, unscreened. All electrons are taken to have one mean free path λ, which isn't calculated. Correlations that make electrons heavier are left out."], "structure": {"cell": {"a": 2.719, "c": 26.635}, "sites": [["Rh", "3a", 0, 0, 0], ["Ir", "6c", 0, 0, 0.2521], ["Pd", "3b", 0, 0, 0.5]], "relaxed_in": "r²SCAN", "starting_structure": "a calculated one from the Alexandria database"}, "values": {"plasma_frequency_eV": 7.52, "rms_fermi_velocity_1e5_m_per_s": 5.08, "resistivity_times_mean_free_path_1e-16_ohm_m2": 5.04, "lowest_plasma_frequency_eV": 6.78, "highest_plasma_frequency_eV": 7.86, "resistivity_times_mean_free_path_along_best_axis_1e-16_ohm_m2": 4.64, "resistivity_times_mean_free_path_along_worst_axis_1e-16_ohm_m2": 6.08}, "ground_state": {"method": "r²SCAN", "program": "dft", "energy_above_hull_meV_per_atom": 67, "magnetic_order": "none"}, "notes_on_the_results": {"notes": ["The plasma frequency is 7.86 eV in the ab plane and 6.78 along c, with a root mean square of 7.52. On their own k-mesh, these sums have 1.19 states per eV and atom at the Fermi level.", "The resistivity times λ is 4.64 × 10⁻¹⁶ Ω m² in the ab plane and 6.08 along c, with a harmonic mean of 5.04."]}, "run_times": {"this_property": ["r²SCAN single point with band energies, 5 runs (4 atoms, 784 k-points): from 14 s (bands at 160 k-points) to 29 s (bands at 320 k-points) on 4 vCPUs (Intel Xeon), summing to 1.8 min.", "r²SCAN single point with band energies, 3 runs (4 atoms, 784 k-points): from 5 s (bands at 1,064 k-points) to 8 s (bands at 1,237 k-points) on 16 vCPUs (AMD EPYC), summing to 21 s.", "BoltzTraP2, band interpolation and Boltzmann transport, 4 runs (4 atoms, 11 bands): from 29 s (160 irreducible k-points) to 57 s (2,475 irreducible k-points) on 4 vCPUs (Intel Xeon), summing to 2.5 min.", "Together these used 23 vCPU-minutes."]}}